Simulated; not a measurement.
{"series": "dissociative adsorption, as the crystal changes (reaction: Sb(CH₃)₃(g) → Sb(CH₃)₂* + CH₃*; face: (111)-2×2 with adatoms; cover of the other sites: none; site: an adatom and the nearest rest atom)", "what_changes": "the crystal", "about": "These values are gathered from the members' own records, and the series may have further members that aren't given here. A pair of members is compared in the methods that have both. The methods disagree on it if two put it in opposite orders, each by more than any stated margin, and it's otherwise too close to tell if one is within that margin. Signs are counted likewise. A percentage is null where the mean size is within the margin. Agreement between methods doesn't show that they're right.", "quantities": [{"quantity": "the barrier from the lowest earlier minimum on the surface to the saddle, in eV"}, {"quantity": "the largest rise on the whole way from the reactants to the products, any desorption included, in eV"}, {"quantity": "the saddle's energy from the gas, in eV"}, {"quantity": "the adsorption energy, in eV", "methods_and_checks": ["Plane-wave PAW DFT on slabs in the DFT code, with no zero-point terms. A learned potential proposed the structures, r²SCAN+rVV10 converged them, and any other method is a single point on those. This sort of step missed our check against measurements. Against 3 measured activation energies of hydrides' and HCl's sticking on Si(001) and Ge(001), with zero-point terms added and the lowest of our mechanisms for each, r²SCAN+rVV10 was off by 0.33 eV on average (98% of their mean size), and too low in each. On the same structures the error was 0.26 eV (77%) in HSE06-D3(BJ), 0.21 eV (62%) in rev-vdW-DF2, 0.19 eV (57%) in RPBE. An apparent activation energy of sticking is only a rough measure of the saddle's energy from the gas. RPBE has no dispersion term, so can put a state that dispersion binds, as it does a large adsorbed molecule, far too high. The methods' agreement is therefore also counted without it."], "members": [{"member": "Ge, at an adatom and the nearest rest atom (bare Ge and bare Ge)", "note": "Its own record lists a doubt.", "r²SCAN+rVV10": -0.83, "HSE06-D3(BJ)": -1.19, "rev-vdW-DF2": -0.58, "RPBE": 0.19}, {"member": "Si, at an adatom and the nearest rest atom (bare Si and bare Si)", "note": "Its own record lists a doubt. Its reaction energy is for the product in which Sb(CH₃)₂ goes to the Si adatom and CH₃ to the Si rest atom, and its other values are for a path on which Sb(CH₃)₂ goes to the Si rest atom and CH₃ to the Si adatom. In its adsorbed state the surface is already a radical, so the gas has begun to react.", "r²SCAN+rVV10": -1.14, "HSE06-D3(BJ)": -1.49, "rev-vdW-DF2": -0.88, "RPBE": -0.1}], "agreement": {"margin": 0.03, "all methods but RPBE": {"on_each_member's_sign": {"agree": 2, "disagree": 0}, "on_each_pair's_order": {"agree": 1, "disagree": 0}}, "all methods": {"on_each_member's_sign": {"agree": 1, "disagree": 1}, "on_each_pair's_order": {"agree": 1, "disagree": 0}}, "HSE06-D3(BJ) against r²SCAN+rVV10": {"on_each_member's_sign": {"agree": 2, "disagree": 0}, "on_each_pair's_order": {"agree": 1, "disagree": 0}, "mean_difference": -0.355, "mean_absolute_difference_as_percent_of_the_mean_size": 36.0, "mean_absolute_difference_in_changes_between_members_as_percent_of_their_mean_size": 3.2}, "rev-vdW-DF2 against r²SCAN+rVV10": {"on_each_member's_sign": {"agree": 2, "disagree": 0}, "on_each_pair's_order": {"agree": 1, "disagree": 0}, "mean_difference": 0.255, "mean_absolute_difference_as_percent_of_the_mean_size": 25.9, "mean_absolute_difference_in_changes_between_members_as_percent_of_their_mean_size": 3.2}, "RPBE against r²SCAN+rVV10": {"on_each_member's_sign": {"agree": 1, "disagree": 1}, "on_each_pair's_order": {"agree": 1, "disagree": 0}, "mean_difference": 1.03, "mean_absolute_difference_as_percent_of_the_mean_size": 104.6, "mean_absolute_difference_in_changes_between_members_as_percent_of_their_mean_size": 6.5}}}, {"quantity": "the reaction energy, in eV", "methods_and_checks": ["Plane-wave PAW DFT on slabs in the DFT code, with no zero-point terms. A learned potential proposed the structures, r²SCAN+rVV10 converged them, and any other method is a single point on those. This sort of step missed our check against measurements. Against 3 measured activation energies of hydrides' and HCl's sticking on Si(001) and Ge(001), with zero-point terms added and the lowest of our mechanisms for each, r²SCAN+rVV10 was off by 0.33 eV on average (98% of their mean size), and too low in each. On the same structures the error was 0.26 eV (77%) in HSE06-D3(BJ), 0.21 eV (62%) in rev-vdW-DF2, 0.19 eV (57%) in RPBE. An apparent activation energy of sticking is only a rough measure of the saddle's energy from the gas. RPBE has no dispersion term, so can put a state that dispersion binds, as it does a large adsorbed molecule, far too high. The methods' agreement is therefore also counted without it."], "members": [{"member": "Ge, at an adatom and the nearest rest atom (bare Ge and bare Ge)", "note": "Its own record lists a doubt.", "r²SCAN+rVV10": -1.64, "HSE06-D3(BJ)": -1.87, "rev-vdW-DF2": -1.28, "RPBE": -0.73}, {"member": "Si, at an adatom and the nearest rest atom (bare Si and bare Si)", "note": "Its own record lists a doubt. Its reaction energy is for the product in which Sb(CH₃)₂ goes to the Si adatom and CH₃ to the Si rest atom, and its other values are for a path on which Sb(CH₃)₂ goes to the Si rest atom and CH₃ to the Si adatom.", "r²SCAN+rVV10": -2.66, "HSE06-D3(BJ)": -2.93, "rev-vdW-DF2": -2.44, "RPBE": -1.81}], "agreement": {"margin": 0.03, "all methods but RPBE": {"on_each_member's_sign": {"agree": 2, "disagree": 0}, "on_each_pair's_order": {"agree": 1, "disagree": 0}}, "all methods": {"on_each_member's_sign": {"agree": 2, "disagree": 0}, "on_each_pair's_order": {"agree": 1, "disagree": 0}}, "HSE06-D3(BJ) against r²SCAN+rVV10": {"on_each_member's_sign": {"agree": 2, "disagree": 0}, "on_each_pair's_order": {"agree": 1, "disagree": 0}, "mean_difference": -0.25, "mean_absolute_difference_as_percent_of_the_mean_size": 11.6, "mean_absolute_difference_in_changes_between_members_as_percent_of_their_mean_size": 3.9}, "rev-vdW-DF2 against r²SCAN+rVV10": {"on_each_member's_sign": {"agree": 2, "disagree": 0}, "on_each_pair's_order": {"agree": 1, "disagree": 0}, "mean_difference": 0.29, "mean_absolute_difference_as_percent_of_the_mean_size": 13.5, "mean_absolute_difference_in_changes_between_members_as_percent_of_their_mean_size": 13.7}, "RPBE against r²SCAN+rVV10": {"on_each_member's_sign": {"agree": 2, "disagree": 0}, "on_each_pair's_order": {"agree": 1, "disagree": 0}, "mean_difference": 0.88, "mean_absolute_difference_as_percent_of_the_mean_size": 40.9, "mean_absolute_difference_in_changes_between_members_as_percent_of_their_mean_size": 5.9}}}]}